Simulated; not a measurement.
{"formula": "CuInTe2", "space_group": "I-42d", "property": "phonon spectrum", "method": {"name": "harmonic phonons by finite displacements in r²SCAN+rVV10", "program": "The DFT code for the forces and phonopy 4.13 for the interpolation, with our own scripts for the force constants and sums", "known_error": "In our tests of r²SCAN on insulators without moments, the highest optical frequency at Γ, without any longitudinal shift, was typically 1.3% from the measured one (91 crystals) and the entropy at 298 K 1.2% (62), with nine in ten within about 6 and 4%, but one soft polar mode was 30% too low."}, "notes": ["The force constants are from frozen waves at 4 distinct wavevectors, on a superlattice that is at least 12 Å across.", "The LO–TO splitting is from Born charges and ε∞ found by perturbation theory with r²SCAN.", "The optical frequencies at Γ are without the shift of the longitudinal modes.", "The sums over the modes are given whether or not the crystal survives to each temperature, and leave out anharmonicity and thermal expansion.", "An instability between the calculated wavevectors could be missed, as could a weak one to a uniform strain.", "The Debye temperature is that of a Debye spectrum with the same mean frequency, and can lie far from the usual one, which rests on the sound waves.", "The dispersion's lines are in the reciprocal axes of the conventional cell, and run from Γ up to the wave that doubles the primitive cell. A point with * is interpolated, which is least sure for the lowest branches, and can make a real mode imaginary. At ζ = 0 the longitudinal modes have their shift for that direction.", "Wavevectors q are in the reciprocal axes of the conventional cell.", "The values leave out spin–orbit coupling.", "The remaining notes are on the crystal's structure and ground state.", "The ground state's two gaps alone don't show whether spin–orbit coupling has inverted the bands.", "r²SCAN+rVV10 puts Cu's and Ag's filled d levels too high, so such a compound's gap is typically 0.6 to 1.1 eV too narrow, and can close.", "With spin–orbit coupling a gap in r²SCAN+rVV10 is usually too narrow, unless the bands are inverted, so it needn't be nearer the real one than the gap without."], "structure": {"cell": {"a": 6.197, "c": 12.416}, "sites": [["Cu", "4a", 0, 0, 0], ["In", "4b", 0, 0, 0.5], ["Te", "8d", 0.2157, 0.25, 0.125]], "relaxed_in": "r²SCAN+rVV10", "starting_structure": "a measured one from the Crystallography Open Database"}, "values": {"has_imaginary_modes": false, "highest_frequency_cm-1": 182, "optical_frequencies_at_gamma_cm-1": [49, 49, 62, 64, 64, 69, 130, 131, 137, 137, 142, 150, 163, 165, 165, 168, 168, 173, 173, 175, 176], "highest_longitudinal_frequency_at_gamma_cm-1": 181, "frequencies_at_zone_boundary_cm-1": {"q = (1/2, 1/2, 0)": [35, 35, 37, 37, 44, 44, 64, 64, 105, 105, 127, 127, 150, 150, 160, 160, 166, 166, 170, 170, 171, 171, 177, 177], "q = (0, 0, 1)": [39, 39, 44, 44, 49, 49, 52, 52, 86, 86, 141, 141, 144, 144, 164, 164, 167, 167, 169, 169, 174, 174, 175, 175], "q = (1/2, 0, 1/2)": [42, 43, 50, 52, 54, 54, 67, 68, 89, 96, 121, 122, 145, 146, 158, 161, 166, 166, 168, 169, 174, 177, 179, 181]}, "dispersion_cm-1": {"(ζ, 0, 0)": {"ζ = 0": [0, 0, 0, 49, 49, 62, 64, 64, 69, 130, 131, 137, 137, 142, 150, 163, 165, 167, 168, 170, 173, 175, 176, 181], "ζ = 1/4*": [24, 29, 43, 52, 55, 56, 57, 66, 69, 121, 122, 135, 143, 146, 146, 162, 166, 167, 168, 168, 173, 177, 178, 181], "ζ = 1/2*": [41, 44, 46, 47, 60, 62, 64, 65, 84, 106, 109, 130, 140, 151, 155, 161, 166, 166, 168, 169, 174, 177, 179, 181], "ζ = 3/4*": [43, 45, 46, 49, 52, 53, 54, 58, 91, 92, 120, 135, 142, 153, 163, 164, 166, 168, 170, 170, 171, 174, 176, 179], "ζ = 1": [39, 39, 44, 44, 49, 49, 52, 52, 86, 86, 141, 141, 144, 144, 164, 164, 167, 167, 169, 169, 174, 174, 175, 175]}, "(ζ, ζ, 0)": {"ζ = 0": [0, 0, 0, 49, 49, 62, 64, 64, 69, 130, 131, 137, 137, 142, 150, 163, 165, 167, 168, 170, 173, 175, 176, 181], "ζ = 1/8*": [15, 20, 33, 49, 55, 57, 59, 66, 69, 125, 126, 137, 141, 144, 148, 163, 166, 167, 167, 170, 173, 174, 177, 182], "ζ = 1/4*": [27, 38, 45, 49, 52, 61, 62, 64, 66, 122, 122, 130, 145, 146, 149, 163, 166, 167, 168, 171, 171, 173, 178, 181], "ζ = 3/8*": [36, 38, 40, 47, 47, 49, 55, 68, 87, 118, 124, 126, 146, 150, 155, 164, 165, 166, 169, 170, 171, 172, 178, 178], "ζ = 1/2": [35, 35, 37, 37, 44, 44, 64, 64, 105, 105, 127, 127, 150, 150, 160, 160, 166, 166, 170, 170, 171, 171, 177, 177]}, "(0, 0, ζ)": {"ζ = 0": [0, 0, 0, 49, 49, 63, 64, 64, 69, 130, 131, 137, 137, 142, 150, 165, 165, 168, 168, 173, 173, 175, 176, 178], "ζ = 1/4*": [12, 12, 23, 49, 49, 61, 62, 62, 66, 131, 132, 133, 138, 138, 156, 165, 165, 167, 167, 173, 173, 175, 175, 178], "ζ = 1/2*": [24, 24, 45, 48, 48, 57, 57, 58, 60, 120, 135, 136, 141, 141, 163, 165, 165, 167, 167, 173, 174, 174, 174, 177], "ζ = 3/4*": [34, 34, 46, 46, 52, 52, 53, 55, 67, 104, 139, 140, 143, 143, 164, 164, 167, 167, 168, 171, 173, 175, 175, 176], "ζ = 1": [39, 39, 44, 44, 49, 49, 52, 52, 86, 86, 141, 141, 144, 144, 164, 164, 167, 167, 169, 169, 174, 174, 175, 175]}}, "density_of_states": {"bin_width_cm-1": 10, "percent_of_modes": [0, 0, 1, 5, 11, 11, 7, 1, 1, 1, 2, 4, 6, 1, 7, 5, 20, 17, 1]}, "mean_frequency_cm-1": 118, "mean_frequency_by_element_cm-1": {"Cu": 124, "In": 116, "Te": 115}, "debye_temperature_of_the_mean_frequency_K": 226, "widest_gap_cm-1": 0, "zero_point_energy_meV_per_atom": 21.9, "vibrational_free_energy_meV_per_atom": {"50 K": 20, "100 K": 14, "200 K": -14, "298 K": -53, "600 K": -218, "1000 K": -495}, "vibrational_entropy_J_per_K_mol_atoms": {"50 K": 7.8, "100 K": 18.5, "200 K": 33.5, "298 K": 43.0, "600 K": 60.1, "1000 K": 72.8}, "isochoric_heat_capacity_J_per_K_mol_atoms": {"50 K": 11.4, "100 K": 19.3, "200 K": 23.3, "298 K": 24.2, "600 K": 24.7, "1000 K": 24.9}, "isochoric_specific_heat_at_298_K_J_per_g_K": 0.223, "mean_on_site_force_constant_N_per_m": {"Cu": 66, "In": 113, "Te": 122}, "rms_displacement_along_one_axis_at_298_K_Å": {"Cu": 0.135, "In": 0.12, "Te": 0.111}, "rms_displacement_along_one_axis_at_0_K_Å": {"Cu": 0.053, "In": 0.043, "Te": 0.04}, "rms_displacement_by_axis_at_298_K_Å": {"Cu": {"c": 0.131, "perpendicular to c": 0.136}, "In": {"c": 0.121, "perpendicular to c": 0.12}, "Te": {"c": 0.112, "perpendicular to c": 0.111}}}, "measured": ["Measured: Debye temperature 195 K (calorimetric, specific heat).", "Measured: Debye temperature 191.4 K (low-temperature limit).", "Measured: Debye temperature 195 K (chalcopyrite, calorimetric, 0 K value, low-temperature specific heat).", "Measured: standard entropy 180.8 J/(mol K) (298 K, integrated from measured Cp, low-temperature calorimetry)."], "ground_state": {"method": "r²SCAN+rVV10", "program": "dft", "energy_above_hull_meV_per_atom": 0, "magnetic_order": "none"}, "notes_on_the_results": {"notes": ["The zone's boundary is listed only where a wave doubles the cell. The softest mode there has 54% of its kinetic energy on Te, 34% on In and 12% on Cu. In moves furthest.", "The spectrum has no gap wider than 6 cm⁻¹."]}, "run_times": {"this_property": ["r²SCAN+rVV10 single point (8 atoms, 256 k-points): 26 s on 4 vCPUs (AMD EPYC).", "r²SCAN+rVV10 single point, 31 runs: from 18 s (8 atoms, 256 k-points) to 73 s (16 atoms, 128 k-points) on 16 vCPUs, summing to 19 min.", "r²SCAN DFPT permittivity and Born charges with their ground state (8 atoms, 144 k-points, further k-points of its own for the field's response): 92 s on 16 vCPUs (AMD EPYC).", "phonopy, phonon spectrum and thermal properties from given force constants (8 atoms): 2 s on 4 vCPUs (AMD EPYC).", "phonopy, phonon density of states from given force constants (8 atoms): 3 s on 4 vCPUs (AMD EPYC).", "phonopy, phonon dispersion from given force constants (8 atoms): 2 s on 4 vCPUs (AMD EPYC).", "Together these used 5.5 vCPU-hours."]}}